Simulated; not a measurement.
{"formula": "AgAuTe4", "space_group": "P2/c", "property": "the elastic constants, and the bulk, shear and Young's moduli", "method": {"name": "small strains, starting from the crystal as relaxed in r²SCAN", "program": "our DFT code", "run_in": "r²SCAN", "as_run": ["Our DFT code strained the relaxed crystal, in r²SCAN."], "by_quantity": ["bulk modulus: r²SCAN, Hill's mean"], "in_general": "The cell is strained slightly along each independent direction, its atoms are relaxed, and the elastic constants are read from the stresses, in the ground state's own method and magnetic order. The moduli are Hill's means for a dense polycrystal at 0 K. They say how a perfect crystal gives at first, and nothing of when it yields or breaks. Our DFT code, VASP or ABINIT gives the forces and stresses, and our own scripts fit the constants to them. Outside our DFT code they also relax the atoms, and they correct VASP's stress for its cutoff."}, "notes": ["Our DFT code strained the relaxed crystal, in r²SCAN."], "structure": {"cell": {"a": 9.002, "b": 4.615, "c": 10.25, "beta": 123.9}, "sites": [["Ag", "2e", 0, 0.025, 0.25], ["Au", "2b", 0.5, 0.5, 0], ["Te", "4g", 0.2063, 0.4622, 0.2062], ["Te", "4g", 0.3053, 0.1105, 0.0429]], "relaxed_in": "r²SCAN", "starting_structure": "a measured one from the Crystallography Open Database"}, "values": {"bulk_modulus_in_GPa": 31, "shear_modulus_in_GPa": 18, "Young's_modulus_in_GPa": 46}, "notes_on_the_results": {"notes": ["Elastic constants in GPa (atoms relaxed under strains of about 2%, x along a and y in the plane of a and b): C₁₁ = 59.1, C₁₂ = 22.5, C₁₃ = 22.2, C₂₂ = 35.6, C₂₃ = 17.4, C₃₃ = 76.2, C₄₄ = 14.9, C₅₅ = 24.7, C₆₆ = 23.1, C₁₅ = −3.4, C₂₅ = −4.9, C₃₅ = 5.9, C₄₆ = −5.0.", "A polycrystal, by Hill's mean: bulk modulus 31.1 GPa, shear modulus 18.3 GPa, Young's modulus 45.8 GPa, Poisson's ratio 0.25."]}, "run_times": {"this_calculation": ["Our DFT code, r²SCAN relaxation in a fixed cell for the elastic constants, 8 runs (12 atoms, 686 k-points): from 2.8 min (5 steps) to 15 min (7 steps) on 16 vCPUs, summing to 58 min."]}}